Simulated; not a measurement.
{"material": "amorphous SiO₂/largely crystalline HfO₂ with an oxide layer of 75% Al and 25% Pb", "family": "dipole layers between amorphous silica and largely crystalline hafnia", "design": {"dopant": "Pb", "codopant": "Al", "share": 75}, "added_cations_1e14_per_cm2": {"Al": 5.44, "Pb": 1.81}, "method": "Learned potentials made this structure. NEP89 quenched the two films, and PET-MAD relaxed them, and then, with every mass set to 25 u, melted the middle of the stack at 5000 K, held it at 3200 K for 4.5 ps, cooled it to 1400 K in 9 ps and then to 100 K, and relaxed it. r²SCAN at 500 eV (PAW, Γ point, dipole correction) then relaxed it for up to 12 steps, towards 0.12 eV/Å. Atoms tagged 0 stayed where the potentials put them, and those tagged 2 moved as one body. The undoped stacks' and crystalline oxides' values were calculated beforehand in the DFT code, with the same PAW files. A threshold shift is the vacuum step of a blank, which is the same stack with a layer of HfO₂, less this stack's.", "check_against_measurements": "This method missed its check: for six elements, differences between mean shifts were 0.32 V off, where 0.25 was allowed and predicting no change gives 0.44. That supports a large change's direction, and not its size. The other quantities are unchecked. Measured with Al alone, in other stacks: +40 mV for each 10¹⁴/cm² (Suarez-Segovia et al., IEEE Electron Device Letters), and +0.12 V for 0.56 nm of its oxide (Zheng et al., IEEE Transactions on Electron Devices, 2022). No measured shift was compared for Pb.", "limits": "There is no silicon channel, gate metal or fixed charge, and the layer was put at the interface by hand. The potentials have no explicit long-range electrostatics. PET-MAD's energies favour large dipoles more than r²SCAN's do, so it probably exaggerates differences between layers. The slab's free faces can set its gap. The melt's height is fixed by an assumed volume for each oxide, which the added thickness mostly repeats.", "note": "This is one small glass. Its step scatters from glass to glass by 0.6 to 1.2 V, depending on the layer, so only the mean of many is a prediction. A state's shares are as the DFT code divides it among the atoms, and another division would give other shares.", "zero_of_the_shifts": "The blank only adds HfO₂ to HfO₂, which should shift nothing, yet its vacuum step lies 0.26 ± 0.05 V from that of the stack with no layer, for an unknown cause. So the zero of these shifts is unsure by about that much, and those from the blank were mostly more negative than the measured ones. This layer's mean shift is negative from the blank and positive from the stack with no layer, so the calculation doesn't show which way it moves a threshold.", "threshold_shift_of_all_cells_V": {"mean": -0.208, "standard_error": 0.081, "cells": 128, "mean_from_the_stack_with_no_layer": 0.057}, "r2SCAN": {"vacuum_step_hafnia_less_silica_eV": -0.9, "slab_gap_eV": 4.335, "highest_filled_state_shares": {"O": 0.95, "Si": 0.0, "Hf": 0.04, "Al": 0.0, "Pb": 0.0}, "lowest_empty_state_shares": {"O": 0.44, "Si": 0.0, "Hf": 0.36, "Al": 0.03, "Pb": 0.17}, "threshold_shift_V": -0.271, "largest_force_left_eV_per_angstrom": 0.093, "dopants": {"Al": {"effective_coordination_number": 4.17, "oxygen_bond_angstrom": 1.789, "share_of_its_oxygens_on_Si": 0.15, "share_of_its_oxygens_on_Hf": 0.8}, "Pb": {"effective_coordination_number": 3.89, "oxygen_bond_angstrom": 2.403, "share_of_its_oxygens_on_Si": 0.44, "share_of_its_oxygens_on_Hf": 0.67}}, "Si_O_Si_bridges": 45, "oxygens_on_one_Si": 6, "O_O_bonds": 0}, "structure_from_the_learned_potentials": {"cell_angstrom": [10.5, 10.5, 29.0], "elements": "O O O O O Si Si O O O O O O O Si O O Si O O O Si Si Si Si O O Si O O O Si O Si O O O O O O O Si O O O Si O Si O O Si Si O O Si O Si O O Si Si O O O Si O Si O O Si O Si Hf Hf Hf Hf Hf O O O O Hf O O Hf O Hf Hf Hf O O O O Hf O Hf O O O O O O O O O O O O O O O Hf Hf O Hf O Hf O O O Hf O Hf O O O O Hf O Hf O Hf Hf Hf O O O O O O O O O Hf Al Pb O O Pb O Al O O O O Al Al O O O O Al Al", "tags": "1110111100111110000111101000101100000110110110000100000100101100011000012121212121222121221112221112222122112112122122121111221111112122122122111111111111111111111", "positions_angstrom": [[3.007, 8.852, 13.101], [2.557, 7.681, 10.784], [2.179, 4.661, 10.221], [6.349, 4.383, 5.924], [7.12, 8.87, 9.592], [3.472, 7.613, 12.158], [2.367, 3.804, 11.583], [2.618, 3.738, 15.273], [3.03, 7.819, 6.276], [0.044, 4.913, 8.654], [9.592, 1.407, 12.385], [7.691, 1.113, 11.062], [8.264, 9.488, 12.207], [5.887, 5.279, 11.754], [3.489, 10.233, 13.808], [4.617, 9.996, 6.445], [5.6, 1.878, 5.93], [1.66, 4.864, 8.711], [2.139, 3.711, 7.678], [3.404, 6.344, 13.228], [7.638, 7.165, 11.492], [5.56, 3.709, 11.681], [2.474, 8.862, 9.625], [7.954, 4.515, 6.188], [6.156, 6.668, 11.055], [3.749, 8.804, 8.625], [10.024, 2.492, 7.61], [2.183, 3.877, 6.058], [5.998, 3.083, 10.261], [4.959, 3.397, 8.004], [0.363, 5.806, 14.833], [9.254, 1.552, 10.732], [3.728, 3.622, 5.628], [8.817, 10.15, 6.324], [9.662, 0.844, 5.593], [1.021, 2.878, 5.462], [1.15, 9.013, 8.623], [3.944, 3.628, 11.907], [6.178, 6.509, 9.435], [2.187, 6.271, 8.116], [1.589, 4.343, 12.887], [2.897, 1.114, 11.092], [5.723, 0.973, 8.403], [9.591, 8.435, 10.132], [2.393, 10.209, 10.522], [6.803, 7.678, 8.475], [1.872, 5.429, 5.649], [10.202, 9.527, 9.107], [5.679, 7.827, 7.306], [3.433, 0.865, 12.62], [5.149, 3.364, 6.376], [10.038, 2.383, 5.982], [9.385, 9.998, 7.826], [8.171, 4.303, 7.804], [5.798, 0.552, 6.821], [3.869, 1.706, 9.957], [9.48, 3.697, 8.552], [8.848, 3.365, 5.442], [10.161, 0.45, 9.966], [4.233, 8.568, 7.111], [8.146, 8.571, 10.872], [9.284, 3.009, 10.016], [7.244, 10.468, 6.441], [8.555, 5.945, 5.672], [9.135, 7.288, 6.391], [1.771, 2.285, 11.304], [5.152, 2.279, 9.163], [8.223, 7.359, 7.75], [0.26, 7.228, 6.569], [1.817, 6.752, 6.604], [8.934, 8.699, 5.59], [8.11, 0.581, 12.598], [0.959, 1.358, 23.122], [4.75, 4.792, 19.313], [3.554, 3.109, 22.037], [2.626, 10.048, 17.047], [8.802, 6.608, 22.014], [0.86, 3.234, 19.259], [2.438, 4.857, 21.741], [6.676, 8.227, 18.612], [7.682, 4.859, 21.729], [1.913, 3.476, 17.534], [4.925, 3.113, 23.51], [7.367, 10.103, 23.547], [6.219, 1.357, 23.133], [1.5, 0.898, 18.069], [3.555, 6.61, 22.034], [9.539, 4.764, 16.072], [8.8, 10.108, 22.013], [2.111, 3.106, 23.558], [8.716, 6.703, 16.379], [9.135, 6.65, 19.858], [3.03, 5.073, 18.16], [6.219, 4.858, 23.13], [10.169, 3.108, 23.489], [0.964, 4.856, 23.124], [1.273, 8.504, 16.588], [5.594, 2.326, 15.29], [0.546, 5.3, 17.676], [4.964, 1.365, 21.551], [4.964, 8.359, 21.55], [7.368, 6.608, 23.544], [2.11, 6.609, 23.55], [3.686, 10.237, 19.862], [7.684, 8.358, 21.726], [10.211, 1.362, 21.532], [6.179, 3.176, 19.263], [8.93, 3.054, 19.958], [10.212, 8.362, 21.534], [6.197, 10.443, 19.641], [3.73, 3.034, 19.918], [6.221, 8.356, 23.128], [2.153, 6.885, 17.636], [7.367, 3.11, 23.546], [0.963, 8.359, 23.121], [4.13, 6.696, 19.938], [3.552, 10.112, 22.033], [4.923, 10.112, 23.505], [9.4, 9.752, 19.599], [2.109, 10.109, 23.554], [6.188, 0.414, 15.665], [5.883, 5.634, 17.869], [4.891, 1.488, 19.033], [4.945, 10.06, 14.411], [10.17, 6.61, 23.488], [4.923, 6.61, 23.51], [8.58, 4.255, 17.868], [4.841, 8.615, 19.449], [7.428, 9.496, 16.509], [6.816, 7.101, 16.938], [8.096, 4.04, 15.008], [9.912, 4.814, 19.331], [8.8, 3.109, 22.014], [0.023, 1.404, 19.395], [2.436, 1.361, 21.739], [10.212, 4.857, 21.536], [8.999, 1.349, 18.203], [2.438, 8.362, 21.74], [4.962, 4.863, 21.551], [4.538, 0.19, 17.214], [10.167, 10.114, 23.487], [7.683, 1.358, 21.735], [3.569, 8.327, 17.837], [7.671, 10.173, 18.371], [2.024, 5.31, 14.375], [0.961, 2.187, 14.219], [5.173, 4.716, 14.948], [1.127, 7.548, 19.175], [10.142, 7.994, 15.093], [6.711, 1.425, 17.593], [4.281, 3.376, 15.78], [3.832, 2.733, 17.361], [5.011, 7.694, 11.629], [5.657, 7.39, 15.412], [2.886, 6.312, 15.666], [10.158, 8.119, 19.783], [4.442, 6.339, 14.835], [0.308, 3.126, 16.244], [2.491, 0.151, 15.058], [6.415, 3.055, 12.832], [7.526, 0.722, 14.068], [6.543, 3.592, 14.453], [7.741, 2.765, 18.48]]}, "structure_after_r2SCAN": {"cell_angstrom": [10.5, 10.5, 29.0], "elements": "O O O O O Si Si O O O O O O O Si O O Si O O O Si Si Si Si O O Si O O O Si O Si O O O O O O O Si O O O Si O Si O O Si Si O O Si O Si O O Si Si O O O Si O Si O O Si O Si Hf Hf Hf Hf Hf O O O O Hf O O Hf O Hf Hf Hf O O O O Hf O Hf O O O O O O O O O O O O O O O Hf Hf O Hf O Hf O O O Hf O Hf O O O O Hf O Hf O Hf Hf Hf O O O O O O O O O Hf Al Pb O O Pb O Al O O O O Al Al O O O O Al Al", "tags": "1110111100111110000111101000101100000110110110000100000100101100011000012121212121222121221112221112222122112112122122121111221111112122122122111111111111111111111", "positions_angstrom": [[3.042, 8.818, 13.013], [2.539, 7.642, 10.725], [2.223, 4.647, 10.192], [6.349, 4.383, 5.924], [7.109, 8.861, 9.593], [3.495, 7.584, 12.064], [2.391, 3.757, 11.529], [2.71, 3.723, 15.11], [3.03, 7.819, 6.276], [0.044, 4.913, 8.654], [9.636, 1.388, 12.321], [7.742, 1.067, 10.982], [8.271, 9.462, 12.187], [5.863, 5.258, 11.71], [3.577, 10.207, 13.669], [4.617, 9.996, 6.445], [5.6, 1.878, 5.93], [1.66, 4.864, 8.711], [2.139, 3.711, 7.678], [3.448, 6.284, 13.07], [7.643, 7.131, 11.463], [5.575, 3.679, 11.632], [2.465, 8.844, 9.604], [7.954, 4.515, 6.188], [6.164, 6.638, 11.014], [3.749, 8.804, 8.625], [10.024, 2.492, 7.61], [2.183, 3.877, 6.058], [6.012, 3.05, 10.218], [4.959, 3.397, 8.004], [0.476, 5.874, 14.636], [9.294, 1.546, 10.687], [3.728, 3.622, 5.628], [8.817, 10.15, 6.324], [9.662, 0.844, 5.593], [1.021, 2.878, 5.462], [1.15, 9.013, 8.623], [3.963, 3.566, 11.864], [6.208, 6.473, 9.398], [2.187, 6.271, 8.116], [1.594, 4.294, 12.808], [2.9, 1.096, 11.017], [5.723, 0.973, 8.403], [9.59, 8.432, 10.123], [2.39, 10.181, 10.499], [6.803, 7.678, 8.475], [1.872, 5.429, 5.649], [10.202, 9.527, 9.107], [5.679, 7.827, 7.306], [3.517, 0.848, 12.499], [5.149, 3.364, 6.376], [10.038, 2.383, 5.982], [9.385, 9.998, 7.826], [8.171, 4.303, 7.804], [5.798, 0.552, 6.821], [3.816, 1.712, 9.856], [9.48, 3.697, 8.552], [8.848, 3.365, 5.442], [10.216, 0.46, 9.926], [4.233, 8.568, 7.111], [8.143, 8.546, 10.862], [9.301, 3.018, 10.013], [7.244, 10.468, 6.441], [8.555, 5.945, 5.672], [9.135, 7.288, 6.391], [1.768, 2.253, 11.24], [5.138, 2.272, 9.14], [8.223, 7.359, 7.75], [0.26, 7.228, 6.569], [1.817, 6.752, 6.604], [8.934, 8.699, 5.59], [8.162, 0.567, 12.525], [1.071, 1.381, 22.834], [4.874, 4.822, 19.037], [3.665, 3.132, 21.749], [2.731, 10.038, 16.892], [8.914, 6.632, 21.725], [0.937, 3.261, 19.025], [2.549, 4.88, 21.453], [6.794, 8.234, 18.383], [7.794, 4.882, 21.441], [2.032, 3.443, 17.332], [5.036, 3.136, 23.222], [7.478, 10.126, 23.259], [6.33, 1.38, 22.845], [1.594, 0.967, 17.809], [3.666, 6.633, 21.746], [9.644, 4.821, 15.833], [8.912, 10.131, 21.724], [2.222, 3.129, 23.27], [8.83, 6.748, 16.141], [9.276, 6.686, 19.57], [3.156, 5.045, 17.9], [6.331, 4.881, 22.842], [10.28, 3.131, 23.2], [1.075, 4.879, 22.836], [1.417, 8.511, 16.343], [5.708, 2.314, 15.145], [0.659, 5.351, 17.465], [5.075, 1.388, 21.263], [5.076, 8.382, 21.262], [7.479, 6.632, 23.256], [2.221, 6.632, 23.262], [3.761, 10.251, 19.549], [7.795, 8.381, 21.438], [10.322, 1.385, 21.244], [6.289, 3.211, 18.98], [9.016, 3.048, 19.674], [10.323, 8.385, 21.246], [6.292, 10.431, 19.411], [3.832, 3.06, 19.643], [6.332, 8.379, 22.84], [2.293, 6.882, 17.423], [7.479, 3.133, 23.258], [1.074, 8.382, 22.833], [4.198, 6.715, 19.648], [3.664, 10.135, 21.745], [5.035, 10.135, 23.217], [9.497, 9.792, 19.342], [2.22, 10.132, 23.266], [6.243, 0.384, 15.499], [5.996, 5.687, 17.597], [5.002, 1.51, 18.8], [5.06, 10.028, 14.188], [10.281, 6.633, 23.2], [5.035, 6.633, 23.222], [8.675, 4.276, 17.601], [4.961, 8.631, 19.171], [7.513, 9.464, 16.293], [6.937, 7.16, 16.669], [8.222, 4.07, 14.768], [9.999, 4.827, 19.059], [8.912, 3.132, 21.726], [0.097, 1.428, 19.119], [2.547, 1.384, 21.45], [10.323, 4.88, 21.248], [9.106, 1.368, 17.892], [2.55, 8.385, 21.452], [5.073, 4.886, 21.263], [4.662, 0.156, 16.988], [10.279, 10.137, 23.199], [7.794, 1.381, 21.447], [3.73, 8.308, 17.552], [7.77, 10.18, 18.143], [2.112, 5.302, 14.229], [1.014, 2.143, 14.113], [5.266, 4.683, 14.764], [1.276, 7.707, 18.895], [10.283, 8.047, 14.852], [6.808, 1.409, 17.391], [4.371, 3.344, 15.577], [3.938, 2.674, 17.142], [5.028, 7.697, 11.525], [5.777, 7.38, 15.128], [3.003, 6.298, 15.488], [10.275, 8.161, 19.502], [4.55, 6.301, 14.658], [0.39, 3.174, 16.038], [2.62, 0.162, 14.922], [6.49, 3.006, 12.714], [7.62, 0.76, 13.991], [6.658, 3.573, 14.315], [7.85, 2.776, 18.206]]}, "run_times": ["melt and quench of 2 cells with the learned potential PET-MAD, 64 runs (163 atoms): 2,264 to 5,360 s each on 4 vCPUs (AMD EPYC, Intel Xeon).", "r²SCAN relaxation, 128 runs (163 atoms): 98 to 851 s each on 16 vCPUs (AMD EPYC, Intel Xeon).", "HSE06 single point, 4 runs (163 atoms): 408 to 839 s each on 16 vCPUs (AMD EPYC, Intel Xeon)."]}